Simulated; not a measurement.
{"formula": "Y2CoPdO6", "space_group": "P2_1/c", "property": "band gap", "method": {"name": "HSE06, without phonons or spin–orbit coupling", "program": "dft", "known_error": "In our tests on 44 magnetic insulators of 3d metals, HSE06 missed the measured gap, mostly an edge of absorption, by 0.7 eV on average, and was usually too wide."}, "notes": ["Whether the gap is direct is judged in the zone of the magnetic cell, which is twice as large as the crystal's primitive cell and folds its bands.", "The remaining notes are on the crystal's structure and ground state.", "r²SCAN+U can choose the wrong magnetic order, or give one to a crystal that really has none."], "structure": {"cell": {"a": 5.271, "b": 5.704, "c": 9.243, "beta": 124.73}, "sites": [["Y", "4e", 0.2263, 0.0761, 0.7499], ["Co", "2a", 0, 0, 0], ["Pd", "2d", 0.5, 0, 0.5], ["O", "4e", 0.1296, 0.1893, 0.4418], ["O", "4e", 0.2563, 0.6976, 0.4392], ["O", "4e", 0.3711, 0.0459, 0.251]], "relaxed_in": "r²SCAN+U (U = 2.3 eV on Co)", "starting_structure": "a calculated one from the Alexandria database"}, "values": {"band_gap_eV": 2.37, "gap_type": "indirect", "least_direct_gap_eV": 2.54, "sizes_of_the_largest_moments_within_atomic_spheres_μB": {"Co": 2.55}}, "ground_state": {"method": "r²SCAN+U", "program": "dft", "energy_above_hull_meV_per_atom": 21, "band_gap_eV": 1.62, "magnetic_order": "antiferromagnetic"}, "run_times": {"this_property": ["HSE06 single point with band energies (40 atoms, 18 k-points, bands at 8 k-points, spin-polarised): 3.9 min on 32 vCPUs (AMD EPYC)."]}}